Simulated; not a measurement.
{"property": "capture of carriers at a defect's level", "host": "diamond", "formula": "C", "space_group": "Fd-3m", "defect": "As on a site of C next to an interstitial C", "symbol": "As_C–C_i", "level": "(0/-1)", "method": "Every value is calculated by DFT, and not measured, in our plane-wave PAW DFT code. Each is under its method's name: the screened hybrid HSE06; DD-r²SCAN, which is r²SCAN with a share of 1/ε∞ = 0.173 of unscreened exact exchange; the middle-range hybrid HISS; or plain r²SCAN, whose gap is too narrow. The cell has 216 sites, on r²SCAN's lattice, with a shifted 2×2×2 k-mesh and smooth cutoffs centred on 390 eV (HSE06, DD-r²SCAN, HISS and r²SCAN). Each charge's start came from a search of many sites, shapes and spins in r²SCAN and HSE06, on an earlier build, or from further HSE06 relaxations that bettered it. HSE06 relaxed those starts. To find two states that a downhill path joins, one charge's structure is then given the other charge and relaxed. Each method relaxed both states at those spins, and followed each along the line through the minima, with closed shells kept unpolarised. Lower electronic states were searched for at both minima's structures, and not at the other points. The points take a looser SCF tolerance than the default, which moved a test's energy by under 0.2 meV. Where the carrier leaves its orbital on the defect, the difference of the two curves is extended as a straight line. Levels have Kumagai and Oba's correction (Phys. Rev. B 89, 195205), and count from that method's own band edges. Cross-sections follow Alkauskas, Yan and Van de Walle (Phys. Rev. B 90, 075202), on each method's anharmonic curves. All take HSE06's electron–phonon coupling with the bands within 26 meV of the edge, uncorrected for the cell's charge, and a point charge's Sommerfeld factor at HSE06's harmonic mean mass. That analysis is by our own code. There is no spin–orbit coupling, dispersion term, vibrational entropy or narrowing of the gap by vibrations.", "lab_check": {"result": "This kind missed most of the marks that were set before it was compared with measurements. Only its levels passed. The figures are HSE06's, mostly for Si, Ge and GaN, and no gate oxide or silicon nitride was checked.", "levels": "Passed in HSE06 and DD-r²SCAN, and missed in the other two. 55 of 57 were found, and missed by 0.13 eV on average (10% of the gap), and by up to 0.67. DD-r²SCAN's missed by 0.13, HISS's by 0.18 and r²SCAN's by 0.28. Differences within a host missed by 0.14 eV, which is 90% of their mean size, though those over 0.2 eV had the right sign in 93% of pairs. The only three in oxides (Ga₂O₃ and ZnO) were all about 0.4 eV too shallow (34 to 71% of their depth). HSE06's gaps of GaN and AlN are 8% too narrow, and the other hybrids' 5 to 16% too wide. Oxides' gaps may be further off.", "relaxation_energies": "Missed. 20 were too large by 0.17 eV on average (53% of the measured mean), as an offset and not a factor, and the other hybrids' were larger still. In GaN about 0.07 eV of that comes from how the measured ones are defined. Changes within a host were good to 28%, and those over 0.1 eV had the right sign in 96% of pairs. Ten phonon energies were 37% too low, largely as they leave out the ions beyond the cell.", "light": "Missed. All 16 energies were too low, by 0.45 eV on average (17%; DD-r²SCAN's missed by 12% and HISS's by 11%) and by up to 1.3 in ZnO, though changes over 0.2 eV within a host all had the right sign. Ten widths in GaN were within 11% on average, but their order was unreliable.", "cross_sections": "Missed badly. 30 of 44 got a value. The 16 that release under three times their relaxation energy were off by a median factor of 10, and by up to 10⁵. The other 14 were off by a median factor of about 6,000, and by up to 10¹⁰ or more, nearly all too low, as were all 7 at attractive centres.", "barriers": "Missed. The cross-sections' own had a value for only 11, which missed by 0.02 eV on average, or as much as their size. Of the 16 classical barriers on the curves, 8 were under 0.1 eV, and the rest were 0.12 to 2.3 eV. So a high barrier or a small cross-section here doesn't show that the real capture is slow."}, "known_error": "A random sample, of 69 levels of 25 defects, was repeated in HSE06 in a cell about twice as large, at one k-point. In gaps over 2 eV the levels moved by 0.3% of the gap on average, the relaxation energies by 1.5% of their mean and the barriers by 5% of theirs. In narrower gaps those were 1.3%, 7% and 27%, the last mostly in a few cases. Cross-sections typically moved under twofold, but at worst by over 10⁵ (in Ge). By the later, fuller set of those repeats, about one in nine distances between the minima, and one in seven Huang–Rhys factors, moved by 10% or more. Searching 26 crossings in all coordinates changed their barriers by about 20% of their mean, and lowered 5 by over 0.1 eV. In a small cell, VASP's HSE06 repeated 172 sums of the two relaxation energies to 0.3% of their mean in the wider gaps, and to 0.5% in the narrower. In one more it ended in another electronic state, and was 55% higher. A barrier that rests on an extended curve is rough. Searching 61 defects again, with three times the random moves, found a lower state at 7 of their 183 stable charges (4%).", "definitions": "Q is the mass-weighted distance along the straight line from the higher charge's minimum (x = 0) to the lower's (x = 1). A charge's relaxation energy is its energy at the other's structure above its own minimum. Its phonon energy is from the cell's curvature along Q about that minimum, and its Huang–Rhys factor counts the phonons in its relaxation. A barrier on the curves is the least classical energy at which the two states meet, with the carrier at its band's edge. Tunnelling or a crossing off the line can make a real activation energy far lower, and a repulsive centre's field adds to it. Marcus's is (released − λ)²/4λ, for the mean relaxation energy λ, where the two are within twofold. A capture is inverted if it releases more than the final charge's relaxation energy. Light's energies are vertical ones, between the level and that band's edge. They're given where they lie in the gap and both charges keep the carrier on the defect, and don't show that it glows. A width is at half height, for a Gaussian. It takes one vibration along the line for all those in the cell, and so is narrower than they would give wherever soft and stiff ones both take part. A cross-section is for direct capture by many phonons alone, into one final structure, and is the coefficient over √(3kT/m), with the density-of-states mass. It leaves out capture through excited or hydrogen-like states, other vibrations, Auger capture and light, so a real one can be far larger. The carrier is taken to be in its band, though many oxides trap holes by themselves. A host's atom between the sites, with an empty site beside it, has sometimes just swung aside by about 1 Å, with its bonds whole. A small v is a vacancy.", "notes_with_values_in_HSE06_unless_they_name_another_method": ["Some of these results are doubtful; see the notes after them."], "band_gap_eV": {"HSE06": 5.29, "DD-r²SCAN": 5.59, "HISS": 6.02, "r²SCAN": 4.36}, "level_above_valence_band_eV": {"HSE06": 2.12, "DD-r²SCAN": 2.28, "HISS": 2.49, "r²SCAN": 1.67}, "distance_between_the_minima_u½Å": {"HSE06": 1.43, "DD-r²SCAN": 1.46, "HISS": 1.56, "r²SCAN": 1.34}, "longest_move_of_an_atom_Å": {"HSE06": 0.14, "DD-r²SCAN": 0.14, "HISS": 0.15, "r²SCAN": 0.13}, "states": [{"charge": 0, "net_spin_μB": 1, "structure_in_HSE06": "One As lies 0.31 Å from a 4-fold site of C, with 5 C at 1.83 to 1.95 Å. One C lies 0.87 Å from a 4-fold site of C, with 3 C at 1.30 to 1.38 Å. One C lies 0.87 Å from a 4-fold site of C, with 3 C at 1.30 to 1.38 Å. A 4-fold site of C is empty, 1.25 Å from the As, 1.42 Å from the C and 1.42 Å from the C. Of the host's other atoms, these have drawn apart: C–C from 1.54 to 2.39 Å and C–C from 1.54 to 2.39 Å.", "relaxation_energy_eV": {"HSE06": 0.48, "DD-r²SCAN": 0.51, "HISS": 0.61, "r²SCAN": 0.42}, "phonon_energy_meV": {"HSE06": 46, "DD-r²SCAN": 47, "HISS": 48, "r²SCAN": 46}, "Huang_Rhys_factor": {"HSE06": 10.0, "DD-r²SCAN": 11.0, "HISS": 13.0, "r²SCAN": 9.0}}, {"charge": -1, "net_spin_μB": 0, "structure_in_HSE06": "One As lies 0.41 Å from a 4-fold site of C, with 8 C at 1.89 to 2.45 Å. One C lies 0.88 Å from a 4-fold site of C, with 3 C at 1.29 to 1.37 Å. One C lies 0.88 Å from a 4-fold site of C, with 3 C at 1.29 to 1.37 Å. A 4-fold site of C is empty, 1.14 Å from the As, 1.47 Å from the C and 1.47 Å from the C. Of the host's other atoms, these have drawn apart: C–C from 1.54 to 2.38 Å and C–C from 1.54 to 2.38 Å.", "relaxation_energy_eV": {"HSE06": 0.52, "DD-r²SCAN": 0.55, "HISS": 0.62, "r²SCAN": 0.47}, "phonon_energy_meV": {"HSE06": 48, "DD-r²SCAN": 48, "HISS": 48, "r²SCAN": 48}, "Huang_Rhys_factor": {"HSE06": 11.0, "DD-r²SCAN": 11.0, "HISS": 13.0, "r²SCAN": 9.8}}], "electron_capture": {"reaction": "As_C–C_i(0) + e⁻ → As_C–C_i(-1)", "centre": "neutral", "energy_released_eV": {"HSE06": 3.17, "DD-r²SCAN": 3.31, "HISS": 3.53, "r²SCAN": 2.69}, "barrier_on_the_curves_eV": {"HSE06": "over 2.5", "DD-r²SCAN": "over 2.5", "HISS": "over 2.5", "r²SCAN": "over 2.5"}, "Marcus's_barrier_eV": {"HSE06": "over 2.5", "DD-r²SCAN": "over 2.5", "HISS": "over 2.5", "r²SCAN": "over 2.5"}, "emitted_light_eV": {"HSE06": 2.65, "DD-r²SCAN": 2.76, "HISS": 2.91, "r²SCAN": 2.22}, "its_width_at_0_K_eV": {"HSE06": 0.36, "DD-r²SCAN": 0.37, "HISS": 0.38, "r²SCAN": 0.34}, "absorbed_light_that_frees_the_carrier_eV": {"HSE06": 3.66, "DD-r²SCAN": 3.82, "HISS": 4.13, "r²SCAN": 3.11}, "doubts_on_the_cross_section": "In HSE06 the capture releases over three times its relaxation energy, where one vibration gives far too little, and other routes usually take over.", "direct_multiphonon_cross_section_at_300_K_cm²": {"HSE06": "under 1e-24", "DD-r²SCAN": "under 1e-24", "HISS": "under 1e-24", "r²SCAN": "under 1e-24"}, "in_HSE06": {"coupling_eV_per_u½Å": 0.045, "coupling_taken_at": "As_C–C_i(-1)", "Sommerfeld_factor_at_300_K": 1.0}}, "hole_capture": {"reaction": "As_C–C_i(-1) + h⁺ → As_C–C_i(0)", "centre": "attractive", "energy_released_eV": {"HSE06": 2.12, "DD-r²SCAN": 2.28, "HISS": 2.49, "r²SCAN": 1.67}, "barrier_on_the_curves_eV": {"HSE06": "not found, as too few points count", "DD-r²SCAN": "not found, as too few points count", "HISS": "not found, as the level stops moving", "r²SCAN": "not found, as too few points count"}, "Marcus's_barrier_eV": {"HSE06": 1.3, "DD-r²SCAN": 1.43, "HISS": 1.44, "r²SCAN": 0.85}, "emitted_light_eV": {"HSE06": 1.64, "DD-r²SCAN": 1.76, "HISS": 1.89, "r²SCAN": 1.25}, "its_width_at_0_K_eV": {"HSE06": 0.31, "DD-r²SCAN": 0.33, "HISS": 0.36, "r²SCAN": 0.29}, "absorbed_light_that_frees_the_carrier_eV": {"HSE06": 2.64, "DD-r²SCAN": 2.83, "HISS": 3.11, "r²SCAN": 2.14}, "no_cross_section": "The curves give none."}, "agreement_between_methods": {"the_level_lies": {"in the gap's lower half": "HSE06, DD-r²SCAN, HISS and r²SCAN"}, "the_electron's_capture_is": {"inverted": "HSE06, DD-r²SCAN, HISS and r²SCAN"}, "the_hole's_capture_is": {"inverted": "HSE06, DD-r²SCAN, HISS and r²SCAN"}, "range_of_λ_among_the_hybrids_as_percent_of_its_mean": 20}, "atoms_in_HSE06": {"orbital_that_takes_the_carrier": "By Löwdin's projections at x = 0.5 and one k-point, which can make like atoms differ, it has 38% on C7 (mostly p), 8% on C1 (mostly p), 8% on C2 (mostly p) and 5% on C8 (mostly p), and 5% on the half of the atoms that is furthest from the defect.", "bonds_and_near_distances_that_change_most_Å_from_0_to_-1": ["C7–As1 2.496 → 2.237", "C8–As1 1.827 → 1.905", "C11–C7 1.540 → 1.605", "C16–C13 1.546 → 1.527", "C15–C12 1.546 → 1.527", "C14–C11 1.511 → 1.528"], "columns": "atom | place at x = 0, in Å from the defect's middle | move to x = 1, in Å | moments at x = 0 and 1, in μB", "nearest_atoms": ["C1 | -0.85 -0.72 -0.07 | 0.03 -0.08 -0.02 | 0.08 0.00", "C2 | 0.07 -0.72 0.85 | 0.02 -0.08 -0.03 | 0.08 0.00", "As1 | 0.77 1.05 -0.77 | -0.10 0.00 0.10 | 0.05 0.00", "C3 | 1.28 -0.22 0.62 | 0.00 -0.03 0.01 | 0.02 0.00", "C4 | -0.62 -0.22 -1.28 | -0.01 -0.03 0.00 | 0.02 0.00", "C5 | -0.21 -1.55 1.92 | 0.00 -0.02 0.00 | 0.01 0.00", "C6 | -1.92 -1.55 0.21 | 0.00 -0.02 0.00 | 0.01 0.00", "C7 | -0.98 1.37 0.98 | 0.09 0.03 -0.09 | 0.37 0.00", "C8 | 1.95 0.28 -1.95 | -0.03 0.02 0.03 | 0.02 0.00", "C9 | -0.09 2.28 -1.90 | 0.00 0.00 0.01 | 0.01 0.00", "C10 | 1.90 2.28 0.09 | -0.01 0.00 0.00 | 0.01 0.00", "C11 | -1.83 0.41 1.83 | 0.05 0.01 -0.05 | 0.01 0.00", "C12 | -1.78 2.19 -0.01 | 0.00 0.03 0.00 | 0.03 0.00", "C13 | 0.01 2.19 1.78 | 0.00 0.03 0.00 | 0.03 0.00", "C14 | -2.69 1.29 2.69 | 0.03 0.00 -0.03 | 0.01 0.00", "C15 | -2.67 3.08 0.88 | 0.00 0.01 -0.01 | 0.03 0.00", "C16 | -0.88 3.08 2.67 | 0.01 0.01 0.00 | 0.03 0.00"]}, "curves_in_HSE06": {"columns": "x | Q in u½Å | the cell's energy in eV above its own minimum, of As_C–C_i(0) | of As_C–C_i(-1). Brackets mark a point that the curve leaves out, as one charge's electrons are changing their state there or before it, and a dash one that wasn't obtained.", "points": ["-2.13 | -3.04 | 2.608 | 4.873", "-1.58 | -2.26 | 1.407 | 3.327", "-1.05 | -1.50 | 0.608 | 2.120", "-0.52 | -0.75 | 0.148 | 1.189", "0.00 | 0.00 | 0.000 | 0.523", "0.25 | 0.36 | 0.032 | 0.298", "0.50 | 0.71 | 0.126 | 0.135", "0.75 | 1.07 | 0.277 | 0.034", "1.00 | 1.43 | 0.481 | 0.000", "1.51 | 2.15 | 1.030 | 0.152", "2.00 | 2.85 | (1.622) | 0.626", "2.45 | 3.50 | – | 1.437", "2.89 | 4.12 | – | 2.651"]}, "host_crystal": {"primitive_cell_Å": ["0.0000 1.7799 -1.7799", "-1.7799 -1.7799 0.0000", "0.0000 1.7799 1.7799"], "supercell_matrix": [[-3, 0, 3], [-3, 0, -3], [-3, -6, -3]], "nearest_image_Å": 10.7, "means_over_directions_in_r²SCAN": {"optical_permittivity": 5.78, "static_permittivity": 5.78}, "masses_of_one_band_and_valley_in_HSE06": {"electron": {"density_of_states": 0.48, "harmonic_mean": 0.37}, "hole": {"density_of_states": 0.61, "harmonic_mean": 0.33}}}, "notes_on_the_results": {"notes_with_values_in_HSE06_unless_they_name_another_method": ["This As_C–C_i(0) lies 0.86 eV above the lowest that was found at that charge, and so is metastable. The level between the two charges' lowest states is at 2.98 eV from the valence band's edge.", "In HISS the level stops moving along the line before it reaches the valence band. An excited state, which an extended curve may follow, or other motions could still take it there, so this doesn't show that holes are captured slowly."]}, "run_times": ["HSE06 relaxation and search for lower electronic states in our DFT code, 4 runs (217 atoms): 25 to 35 s each on one H100.", "HSE06 in our DFT code: both charges' relaxations, the points of both curves, and the searches for lower electronic states (217 atoms): 161 s on one H100.", "HSE06 relaxation of the perfect supercell, and band edges in the primitive cell, in our DFT code (216 atoms): 9 s on one H200.", "HSE06 electron–phonon couplings with the band edges in our DFT code (217 atoms): 101 s on one H100.", "DD-r²SCAN in our DFT code: both charges' relaxations, the points of both curves, and the searches for lower electronic states (217 atoms): 218 s on one H100.", "DD-r²SCAN relaxation of the perfect supercell, and band edges in the primitive cell, in our DFT code (216 atoms): 15 s on one H200.", "HISS in our DFT code: both charges' relaxations, the points of both curves, and the searches for lower electronic states (217 atoms): 189 s on one H100.", "HISS relaxation of the perfect supercell, and band edges in the primitive cell, in our DFT code (216 atoms): 27 s on one H200.", "r²SCAN in our DFT code: both charges' relaxations, the points of both curves, and the searches for lower electronic states (217 atoms): 1,135 s on 32 vCPUs (AMD EPYC 9755).", "r²SCAN relaxation of the perfect supercell, and band edges in the primitive cell, in our DFT code (216 atoms): 27 s on 32 vCPUs (Intel Xeon)."]}